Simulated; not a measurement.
{"formula": "LiFePO4", "space_group": "Pnma", "property": "the electronic and static permittivities, Born charges and optical vibrations at Γ", "method": {"name": "the dielectric response, starting from the crystal as relaxed in PBE0", "program": "our DFT code", "run_in": "PBE0", "as_run": ["Our DFT code calculated the response to a field and the vibrations at Γ by perturbation theory in PBE0, for the relaxed crystal, in its magnetic order. The force constants come from a coarser k-mesh than usual, on which soft polar vibrations come out too soft."], "by_quantity": ["birefringence: PBE0, of the electrons alone, at long wavelengths; in size", "refractive index: PBE0, of the electrons alone, at long wavelengths"], "in_general": "Perturbation theory gives the electronic permittivity and, except in most magnets, the Born charges. Where it can't take the ground state's functional, another stands in. Harmonic vibrations give the ions' part. Against measurements, r²SCAN's electronic permittivity was typically 5% off (HSE06's 2%), at worst 31% high or 66% low, and the top frequency 3%. Across 120 crystals, r²SCAN's static permittivity was typically 4% off below 20, and 21% above. Our DFT code gives the electrons' response and force constants. A repeat uses VASP. Our own scripts take slopes where runs give only forces or Berry phases, impose symmetry and sum rules, find the modes, and apply Gonze and Lee's formulas."}, "notes": ["Our DFT code calculated the response to a field and the vibrations at Γ by perturbation theory in PBE0, for the relaxed crystal, in its magnetic order. The force constants come from a coarser k-mesh than usual, on which soft polar vibrations come out too soft."], "structure": {"cell": {"a": 10.338, "b": 6.002, "c": 4.688}, "sites": [["Li", "4a", 0, 0, 0], ["Fe", "4c", 0.2178, 0.25, 0.4745], ["P", "4c", 0.4052, 0.25, 0.9189], ["O", "4c", 0.0425, 0.25, 0.7075], ["O", "4c", 0.404, 0.25, 0.2432], ["O", "8d", 0.1658, 0.5463, 0.2869]], "relaxed_in": "PBE0", "starting_structure": "a measured one from the Crystallography Open Database"}, "values": {"electronic_permittivity": 2.9, "static_permittivity": 8.7, "refractive_index": 1.703, "birefringence": 0.01, "lowest_optical_vibration_at_Γ_in_cm⁻¹": 77, "highest_vibration_at_Γ_without_the_longitudinal_shift_in_cm⁻¹": 1151, "highest_vibration_at_Γ_with_the_longitudinal_shift_in_cm⁻¹": 1185}, "notes_on_the_results": {"notes": ["Electronic permittivity ε∞, with the ions held: 2.90 along a, 2.92 along b and 2.88 along c, with a mean of 2.90. Well below the gap and above the vibrations, the mean gives a refractive index of 1.703, and the birefringence is 0.010.", "Born charges in e, as means over directions: Li +1.12 (principal values +0.85, +1.17 and +1.34), Fe +2.38 (principal values +2.06, +2.48 and +2.59), P +3.48, O1 −1.71 (principal values −2.43, −1.40 and −1.30), O2 −1.66 (principal values −2.39, −1.36 and −1.22), O3 −1.81 (principal values −2.55, −1.67 and −1.19).", "Static permittivity, with the ions free and the cell held: 9.21 along a, 8.70 along b and 8.20 along c, with a mean of 8.70. Of the 5.80 that the ions add to the mean, 1.43 comes from the vibration at 220 cm⁻¹ (kinetic energy 48% Li, 27% O and 17% Fe), 0.73 from that at 178 cm⁻¹ (63% Li and 30% O) and 0.51 from that at 345 cm⁻¹ (48% Li and 44% O). The polar vibrations' mean frequency, weighted by what each adds and taken over inverse squares, is 249 cm⁻¹.", "Optical vibrations at Γ, without the longitudinal shift, run from 77 to 1151 cm⁻¹, and number 81. The lowest one's kinetic energy is 46% O, 23% P, 21% Fe and 10% Li, and the highest one's 56% O and 43% P. With the field that a long polar wave brings, the highest frequency in any direction is 1185 cm⁻¹."]}, "run_times": {"this_calculation": ["Our DFT code, PBE0 DFPT Γ-point phonons with their ground state (28 atoms, 18 k-points, spin-polarised): 1.8 h on 32 vCPUs (Intel Xeon).", "Our DFT code, PBE0 single point (28 atoms, 36 k-points, spin-polarised): 5.1 min on 16 vCPUs (AMD EPYC).", "Our DFT code, PBE0 DFPT permittivity and Born charges with their ground state (28 atoms, 36 k-points, spin-polarised): 30 min on 32 vCPUs (Intel Xeon).", "Together these used 74 vCPU-hours."]}}